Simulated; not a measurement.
{"formula": "SrLaGaO4", "space_group": "I4mm", "property": "spin–orbit splittings at the band edges", "method": {"name": "r²SCAN with spin–orbit coupling", "program": "dft", "known_error": "In our tests on 11 semiconductors with no atom heavier than tellurium, r²SCAN's split-off energies were typically 5% under the measured ones (in Carrier and Wei, arXiv:cond-mat/0403409), while its gaps are usually too narrow, and its spin splittings have had only one test against measurement (Sakano et al., arXiv:1205.3005)."}, "notes": ["The bands, and so the gap, were made self-consistent with spin–orbit coupling, with no atom moved.", "Coordinates of k are in the reciprocal axes of the conventional cell.", "The remaining notes are on the crystal's structure and ground state.", "The gap in r²SCAN is typically 20 to 30% too narrow, by our tests."], "values": {"r²SCAN_gap_without_the_coupling_eV": 3.75, "r²SCAN_gap_with_the_coupling_eV": 3.72, "valence_top_at": "near k = (0.25, 0, 0)", "conduction_bottom_at": "zone-boundary point k = (0, 0, 1)", "valence_spin_splitting_meV": 49, "conduction_spin_splitting_meV": 0, "conduction_spin_splitting_coefficient_α_eV_Å": "under 0.05"}, "structure": {"cell": {"a": 3.849, "c": 12.575}, "sites": [["Sr", "2a", 0, 0, 0], ["La", "2a", 0, 0, 0.2836], ["Ga", "2a", 0, 0, 0.6353], ["O", "2a", 0, 0, 0.4739], ["O", "2a", 0, 0, 0.8068], ["O", "4b", 0, 0.5, 0.147]], "relaxed_in": "r²SCAN", "starting_structure": "a calculated one from the Materials Project"}, "ground_state": {"method": "r²SCAN", "program": "dft", "energy_above_hull_meV_per_atom": 0, "magnetic_order": "none"}, "notes_on_the_results": {"notes": ["Without the coupling, neither edge is a threefold level that lies clear of the other bands, so no split-off energy is given.", "Spins at the valence edge: the band's two branches lie 49 meV apart. The edge is a valley away from the k-points at which time reversal makes them meet, so it has no linear coefficient.", "Spins at the conduction edge: the band's two branches lie within 1 meV of each other. Near the zone-boundary point k = (0, 0, 1) they have no splitting that is linear in k, or one with a coefficient under 0.05 eV Å."]}, "run_times": {"this_property": ["r²SCAN+SOC single point with band energies (7 atoms, 100 k-points, with a search for the band edges over many further k-points): 11 s on 16 vCPUs (AMD EPYC)."]}}